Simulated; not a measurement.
{"formula": "WS2", "space_group": "P6_3/mmc", "property": "point defect", "of": {"defect": "Ni on W's site"}, "method": {"name": "r²SCAN+rVV10 supercell at one k-point, searched from several starting structures in PBEsol, corrected for its size, and set against HSE06's band edges", "program": "VASP 6.6.1, with our DFT code for the band edges and the permittivity, and pydefect 0.10.1 for the correction", "known_error": "Twenty-nine levels of Ti to Cu, nearly all in tetrahedral semiconductors, were 0.2 eV from measured ones on average, but both in gaps of over 3.5 eV were 0.8 too high; formation energies were 0.5 eV off for Schottky and Frenkel pairs, nearly all in halides, and a like calculation of neutral oxygen vacancies was 0.8 eV off."}, "notes": ["Charges from +2 to −4 were calculated, in a supercell of 54 atoms whose images lie 9.5 Å apart. There, at one mean-value k-point, away from Γ, VASP relaxed 33 defect structures with PBEsol, and then, with r²SCAN+rVV10, the best at each charge that the defect held. A relaxation stops, often at its first step in the second functional, once it is predicted to gain under 4 meV more in the first or 8 meV in the second, and that gain is counted. One that runs out of steps may have up to 50 meV left. The size correction (after Kumagai and Oba) uses a static permittivity of 5.2 to 13.2 by axis.", "The remaining notes are on the crystal's structure and ground state.", "A crystal with this formula and space group has been made, but this one began from another, predicted structure, and needn't have the same arrangement of atoms.", "The gap in r²SCAN+rVV10 is typically 20 to 30% too narrow, by our tests."], "caution": "Some of these results are doubtful; see the notes after them.", "values": {"host_band_gap_eV": 1.66, "stable_charges": [1, 0, -1, -2], "transition_levels": [{"charges": "+1/0", "above_valence_band_eV": 0.04, "below_conduction_band_eV": 1.62}, {"charges": "0/-1", "above_valence_band_eV": 0.7, "below_conduction_band_eV": 0.96}, {"charges": "-1/-2", "above_valence_band_eV": 1.4, "below_conduction_band_eV": 0.26}], "formation_energy_with_fermi_level_at_valence_band_top_eV": {"+2": 3.49, "+1": 2.87, "0": 2.91, "-1": 3.6, "-2": 5.01, "-3": 6.79, "-4": 8.61}, "formation_energy_with_fermi_level_in_mid_gap_eV": 2.78, "growth_for_these_energies": {"favours_the_defect": "most", "chemical_potentials_from_elements_at_0_K_eV": {"Ni": -0.78, "W": -2.13}, "in_equilibrium_with": ["solid NiS₂ from the Materials Project"]}, "unpaired_electrons": {"+1": 1, "0": 0, "-1": 1, "-2": 0}, "capture_of_a_carrier": {"charge_before": 0, "captures": "electron", "zero_phonon_line_eV": 0.96, "relaxation_energy_eV": 0.05, "mean_phonon_energy_meV": null, "huang_rhys_factor": null, "classical_barrier_to_nonradiative_capture_eV": null, "emission_peak_if_radiative_eV": 0.91, "emission_width_at_300_K_eV": 0.12}}, "structure": {"cell": {"a": 3.173, "c": 12.623}, "sites": [["W", "2b", 0, 0, 0.25], ["S", "4f", "1/3", "2/3", 0.1263]], "relaxed_in": "r²SCAN+rVV10", "starting_structure": "a calculated one from the Open Quantum Materials Database"}, "ground_state": {"method": "r²SCAN+rVV10", "program": "our DFT code", "energy_above_hull_meV_per_atom": 6, "magnetic_order": "none"}, "notes_on_the_results": {"notes": ["Aligned by the mean electrostatic potential, HSE06's valence-band top lies 0.23 eV below r²SCAN+rVV10's, and its conduction-band bottom 0.19 eV above r²SCAN+rVV10's, whose gap is 1.23 eV with the supercell's settings. These values leave out spin–orbit coupling, which narrows the ground state's gap by 0.06 eV. Unless it is said below, a deep level stays put while those edges move, so its depth changes by that edge's shift.", "At a charge of −2, it has 5 S at 2.18 to 2.61 Å, where W had 6 S at 2.41 Å (of which 1 S is now 3.08 Å away), and lies 0.6 Å off the site. At a charge of −1, with one unpaired electron and 68% of the atoms' spin on three W, it has 5 S at 2.19 to 2.41 Å, where W had 6 S at 2.41 Å (of which 1 S is now 3.21 Å away), and lies 0.6 Å off the site. At a charge of 0, it has 5 S at 2.20 to 2.43 Å, where W had 6 S at 2.41 Å (of which 1 S is now 3.19 Å away), and lies 0.6 Å off the site. At a charge of +1, with one unpaired electron and 60% of the atoms' spin on two W, it has 5 S at 2.20 to 2.42 Å, where W had 6 S at 2.41 Å (of which 1 S is now 3.18 Å away), and lies 0.5 Å off the site.", "At a charge of −4 it or the atoms near it can rearrange, but the best such structure that was found misses being stable by 0.29 eV where it comes nearest: it has 5 S at 2.18 to 2.54 Å, where W had 6 S at 2.41 Å (of which 1 S is now 3.23 Å away), and lies 0.6 Å off the site.", "At a charge of 0 the defect can capture an electron from the conduction-band bottom, which frees 0.96 eV. The atoms then move, by 1.5 amu^½ Å in mass-weighted distance, and give 0.05 eV to phonons, so the emission peaks at 0.91 eV. They relax too little within the cell for the phonons' energy to be told from noise, but by a classical estimate the band is 0.12 eV wide at half its height at 300 K. As it came, that energy is 29 meV, for a Huang–Rhys factor of 1.9, which is only for information. The two states' parabolas cross 3.8 eV up, which is the classical barrier to capture without light. Any error in HSE06's gap passes into these energies. This isn't the light of a transition within Ni's own d or f shells, which wasn't calculated. With so little relaxation the barrier can't be told from noise either. In our tests in GaN, this method's emission peaks were 0.15 to 0.9 eV too low.", "Where Ni has a partly filled d or f shell, its levels are less sure, since r²SCAN misplaces such a shell. That near the conduction-band bottom, and at so high a charge, (−1/−2) may not lie in the gap at all, given the error of the correction for the cell's size. Not every starting structure settled in the search for a distortion that traps a hole at a charge of −4, so a lower state at a charge of −3 may have been missed.", "At a charge of +2, where it isn't stable, the last carriers may be the band's own, which only so small a cell holds near the defect. The level (+1/0) lies inside r²SCAN's own valence band, and would leave the gap if it moved with that edge to HSE06's. The level (+1/0) lies so near the valence-band top that the charge +1 may not be stable. Only the nearest neighbours are listed, so longer bonds may be left out.", "The remaining notes are on the crystal's structure and ground state.", "The crystal lies 6 meV per atom above another structure of this formula, a measured one (COD 9012191) in space group P6_3/mmc too but with its atoms arranged differently."]}, "run_times": {"this_property": ["Our DFT code, r²SCAN single point, 2 runs (6 atoms): 3 s (98 k-points) and 4 s (432 k-points) on 4 vCPUs (AMD EPYC).", "Our DFT code, r²SCAN single point with band energies, 4 runs (6 atoms): from 3 s (98 k-points, bands at 14 k-points) to 6 s (243 k-points, bands at 4 k-points) on 4 vCPUs (AMD EPYC), summing to 19 s.", "Our DFT code, HSE06 single point with band energies (6 atoms, 243 k-points, bands at 4 k-points): 52 s on 16 vCPUs (AMD EPYC).", "Our DFT code, r²SCAN DFPT Γ-point phonons, permittivity and Born charges with their ground state (6 atoms, 243 k-points, further k-points of its own for the field's response): 17 s on 16 vCPUs (AMD EPYC).", "pydefect, finite-size charge corrections, 42 runs: 2 to 3 s each on 4 vCPUs, summing to 1.7 min.", "Its runs, timed or not, include those on the perfect crystal, and any on an element, but not those behind its hull of competing phases."]}}